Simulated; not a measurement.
{"formula": "KPtPaTe3", "space_group": "Cmcm", "property": "relaxed structure and formation energy", "method": {"name": "r²SCAN+rVV10", "program": "dft", "known_error": "On compounds of Pa to Cm in our tests, with or without rVV10, it missed over 50 measured formation enthalpies by 0.07 to 0.08 eV per atom and 147 volumes by 2.2% on average. Its competing phases and elements may have used any of our builds. Put on one zero, their energies agreed within 0.13 meV per atom in nine of ten, but about one magnetic run in fifty ended in another state."}, "notes": ["A learned potential took the relaxation's first steps, and DFT finished it. No distortion of lower symmetry was looked for, except any that an order of spins or orbitals brings, so the crystal may be unstable against one.", "The values with spin–orbit coupling rest on a further run, with no atom moved. All the others leave it out. With Pa to Cm we haven't tested the coupling's effect on the formation energy against measurement, and it can differ much between functionals and between programs.", "The hull is built from a list of measured and predicted phases of these elements, in the same method. Most of those were relaxed by a learned potential and then loosely by DFT, which in a few left the potential's cell as it was.", "In our tests the cohesive energies of 22 transition metals missed by 0.4 eV per atom on average, and a compound carries its elements' errors in proportion.", "In our tests the cohesive energies of Th to Cm missed by up to 1 eV per atom.", "A label such as Te1 counts that element's sites, in the structure's order.", "The formation energy is relative to bcc K, fcc Pt, tetragonal Pa and trigonal Te.", "Our list of phases has no other structure of this formula, so none was compared.", "Few compounds of Pa have been made, so a missing competing phase is likelier than usual.", "Protactinium has no stable isotope, so this crystal is radioactive.", "Its two gaps alone don't show whether spin–orbit coupling has inverted the bands.", "Without spin–orbit coupling, a narrow gap in r²SCAN+rVV10 of a compound of Sb, Te, Hg or Tl can be too wide as well as too narrow.", "With spin–orbit coupling a gap in r²SCAN+rVV10 is usually too narrow, unless the bands are inverted, so it needn't be nearer the real one than the gap without."], "caution": "Some of these results are doubtful; see the notes after them.", "structure": {"cell": {"a": 4.232, "b": 15.841, "c": 10.871}, "sites": [["K", "4c", 0, 0.2469, 0.25], ["Pt", "4c", 0, 0.5254, 0.25], ["Pa", "4a", 0, 0, 0], ["Te", "4c", 0, 0.9219, 0.25], ["Te", "8f", 0, 0.3671, 0.5593]], "relaxed_in": "r²SCAN+rVV10", "before_relaxation": {"source": "a calculated one from the Alexandria database", "space_group": "Cmcm", "cell": {"a": 4.264, "b": 16.431, "c": 10.93}, "sites": [["K", "4c", 0, 0.2448, 0.25], ["Pt", "4c", 0, 0.5234, 0.25], ["Pa", "4a", 0, 0, 0], ["Te", "4c", 0, 0.9229, 0.25], ["Te", "8f", 0, 0.3717, 0.5594]]}}, "values": {"formation_energy_eV_per_atom": -1.004, "energy_above_hull_meV_per_atom": 35, "cohesive_energy_eV_per_atom": 4.57, "band_gap_eV": 0.35, "gap_is_direct": false, "least_direct_gap_eV": 0.48, "density_g_per_cm3": 7.73, "volume_Å3_per_atom": 30.37, "magnetic_order": "none", "formation_energy_with_spin_orbit_eV_per_atom": -0.998, "band_gap_with_spin_orbit_eV": 0.23, "least_direct_gap_with_spin_orbit_eV": 0.36, "dimensions_of_bonding": 3, "is_polar": false, "nearest_neighbours_Å": {"Pt–Te": 2.68, "Pa–Te": 2.99, "K–Te": 3.47}, "neighbours": {"K": "8 Te (4 at 3.47, 2 at 3.49 and 2 at 3.86 Å)", "Pt": "4 Te at 2.68 Å and 4 Pa at 3.47 Å [PtTe₄ tetrahedron, angles 101 to 113°]", "Pa": "6 Te (2 at 2.99 and 4 at 3.05 Å) and 4 Pt at 3.47 Å [PaTe₆ octahedron, angles 85 to 95°]", "Te1": "2 Pt at 2.68 Å (104° apart), 2 Pa at 2.99 Å and 2 K at 3.49 Å", "Te2": "1 Pt at 2.68 Å, 2 Pa at 3.05 Å and 3 K (2 at 3.47 and 1 at 3.86 Å)"}, "lowest_mixture_of_other_formulas": [{"formula": "K2PaTe3", "space_group": "C2/m", "share_of_atoms": 0.4, "formation_energy_eV_per_atom": -1.274, "structure_is_by_analogy": true}, {"formula": "KPa2Te5", "space_group": "I4/mcm", "share_of_atoms": 0.267, "formation_energy_eV_per_atom": -1.124, "structure_is_from": "Alexandria"}, {"formula": "PtTe2", "space_group": "P-3m1", "share_of_atoms": 0.2, "formation_energy_eV_per_atom": -0.427, "structure_is_from": "the Materials Project"}, {"formula": "PaPt3", "space_group": "P6_3/mmc", "share_of_atoms": 0.133, "formation_energy_eV_per_atom": -1.077, "structure_is_from": "the Materials Project"}], "energy_above_that_mixture_meV_per_atom": 35}, "notes_on_the_results": {"notes": ["With a gap as narrow as this crystal's, r²SCAN+rVV10 can put the wrong valley lowest, as it does in Ge.", "Through its 4 Te, Pt shares edges with 4 Pa, and corners with 2 Pt (Pt–Te–Pt 104°). Through its 6 Te, Pa shares edges with 4 Pt and 2 Pa, and corners with 2 Pa (Pa–Te–Pa 131°). That count leaves out K.", "No lower state came from starting with parallel or opposed spins.", "The band gap is indirect, from the zone-boundary point k = (0, 1, 0) to the zone-boundary point k = (0.5, 0.5, 0). The least direct gap lies at the zone-boundary point k = (0, 1, 0). Here k is in the reciprocal axes of the conventional cell."]}, "run_times": {"relaxation_and_ground_state": ["The learned potential PET-MAD, first guess at the structure, which DFT may not use (12 atoms): 17 s on 4 vCPUs (AMD EPYC).", "r²SCAN+rVV10 single point, 6 runs (12 atoms): from 22 s (81 k-points, light settings) to 39 s (120 k-points) on 4 vCPUs (Intel Xeon), summing to 2.6 min.", "r²SCAN+rVV10 single point, 9 runs: from 10 s (12 atoms, 81 k-points, spin-polarised, light settings) to 46 s (24 atoms, 40 k-points, spin-polarised, light settings) on 16 vCPUs (Intel Xeon), summing to 3.9 min.", "r²SCAN+rVV10 relaxation (12 atoms, 81 k-points, 6 steps): 19 s on 16 vCPUs (Intel Xeon).", "r²SCAN+rVV10 single point with band energies (12 atoms, 81 k-points, bands at 72 k-points): 17 s on 16 vCPUs (Intel Xeon).", "r²SCAN+rVV10 single point with band energies (12 atoms, 81 k-points, bands at 10 k-points): 27 s on 4 vCPUs (Intel Xeon).", "r²SCAN+rVV10+SOC single point with band energies, 2 runs (12 atoms, 48 k-points): 26 s (bands at 10 k-points) and 35 s (with a search for the band edges over many further k-points) on 16 vCPUs (Intel Xeon).", "Together these used 1.7 vCPU-hours."]}}